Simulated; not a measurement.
{"material": "amorphous Sc₀.₈Ti₀.₂O₁.₆ on monolayer MoTe₂", "family": "amorphous insulators on monolayer channels", "design": {"channel": "MoTe2", "host": "Sc", "guest": "Ti", "share": 0.2, "nitrogen": 0}, "what": "one periodic stack of amorphous Sc₀.₈Ti₀.₂O₁.₆ and monolayer MoTe₂, with two interfaces", "formula": "Mo12Sc44Ti11H8O92Te24", "method": "A stack is periodic, with one perfect trigonal prismatic sheet of 12 formula units between the two faces of a film of the insulator. The film was melted and quenched alone by the learned potential PET-MAD, with every mass set to 25 u, and four hydrogens on each face, which extra anions balance (two H₂O in an oxide). Restraints kept it within 21 Å, the anions apart, and each hydrogen on an anion near its face. That potential, with D3's dispersion, laid the sheet on the film and set the stack's height. Then r²SCAN+rVV10 relaxed its atoms for up to about eight steps at Γ, and r²SCAN at one other k-point lined up the sheet and the film's middle by the potentials at their atoms. The insulator's edges are medians over 6 cells of the glass alone, which PET-MAD quenched and r²SCAN relaxed. They are from PBE0 with 1/ε∞ of exact exchange, in one snapshot of PET-MAD's zero-point and 300 K vibrations. The sheet is cut from the 2H crystal, as r²SCAN+rVV10 relaxes that. Its edges are the free sheet's in HSE06, each moved as spin–orbit coupling moves r²SCAN's. The code is our DFT code, but for the crystal, the spin–orbit shifts and the glass's ε∞, which are VASP's.", "check_against_measurements": {"summary": "This method failed its check, against 20 barriers for holes by photoemission on MoS₂ and WS₂ of one or more layers. A change of insulator was 1.31 eV off (root mean square), where 0.5 was allowed and predicting no change gives 1.28. The values were 1.0 eV off, and the worst, one each of TiO₂ and ZnO, 2.5 eV. Three changes of channel on silica were 0.95 eV off, against 0.57. Six conduction edges by internal photoemission were from 0.4 eV too low to 1.4 eV too high. These figures are from before hydrogen was tethered to the anions in the melt. The channel's gap, which the barrier for electrons subtracts, is unchecked, as are the density, the permittivity and the bonds.", "properties": {}}, "caveats": ["The barriers rest on the dipoles of the film's faces, which the potential and the assumed amount of hydrogen set, and the standard errors leave that out. The potential feels no long-range field, and nothing keeps a film unpolarised. So a stack's barriers are for the film's middle, between faces whose own can differ by 2 eV. An insulator that is grown on a sheet may meet it quite differently, and its screening of the sheet's gap isn't included.", "A stack has a gap if r²SCAN gives it over 0.3 eV at its one k-point. The others are averaged in, and the mean is unsound if they are the majority.", "By our own rule, a cell is partly crystallised if its cations' strongest Bragg peak is over half a perfect crystal's. Glassy ones have 0.15 to 0.4 of it, and some lie between.", "The hybrid's gaps of these glasses can miss those of real films by about 2 eV either way. Silica's is 9.9 eV against a measured 8.9 (Afanas'ev and Stesmans, 2000).", "The quick quench leaves defects in some films, such as molecules of water, or silicon with under four anions."], "this_stack": {"electron_barrier_ev": 1.739, "hole_barrier_ev": 2.425, "r2scan_gap_at_one_k_point_ev": 1.51}, "mean_of_all_stacks": {"electron_barrier_ev": 1.761, "hole_barrier_ev": 2.401, "percent_with_a_gap": 100.0}, "partly_crystallised": false, "strongest_bragg_peak_of_the_cations": 0.214, "closest_pair_across_without_hydrogen": {"atoms": "Te–O", "angstrom": 2.76}, "hydrogens_on_no_anion": 0, "quench_ps": 14.7, "structure_from_learned_potential": {"lattice_angstrom": [[12.271, 0.0, 0.0], [-6.135, 10.627, 0.0], [0.0, 0.0, 22.981]], "sites_fractional": [["Mo", 0.1703, 0.6562, 0.0598], ["Te", 0.8368, 0.3235, 0.9817], ["Te", 0.8397, 0.3215, 0.1393], ["Mo", 0.3371, 0.9885, 0.061], ["Te", 0.003, 0.655, 0.9823], ["Te", 0.006, 0.6545, 0.1406], ["Mo", 0.168, 0.1525, 0.0593], ["Te", 0.8362, 0.8213, 0.9847], ["Te", 0.838, 0.8239, 0.1403], ["Mo", 0.3384, 0.49, 0.0592], ["Te", 0.0023, 0.153, 0.9804], ["Te", 0.0052, 0.1571, 0.1383], ["Mo", 0.5032, 0.8212, 0.0612], ["Te", 0.1711, 0.4896, 0.9813], ["Te", 0.1684, 0.4854, 0.1347], ["Mo", 0.5048, 0.3228, 0.0612], ["Te", 0.1683, 0.9836, 0.9831], ["Te", 0.1711, 0.9895, 0.1392], ["Mo", 0.6691, 0.6569, 0.0635], ["Te", 0.3367, 0.3219, 0.9831], ["Te", 0.3351, 0.3199, 0.1361], ["Mo", 0.8376, 0.9899, 0.0612], ["Te", 0.5056, 0.6566, 0.9819], ["Te", 0.4991, 0.6534, 0.1406], ["Mo", 0.6718, 0.1569, 0.061], ["Te", 0.3382, 0.8229, 0.9823], ["Te", 0.3361, 0.8208, 0.139], ["Mo", 0.8403, 0.4892, 0.0625], ["Te", 0.5041, 0.157, 0.9833], ["Te", 0.5047, 0.1558, 0.1386], ["Mo", 0.0034, 0.8203, 0.0622], ["Te", 0.6752, 0.4934, 0.9869], ["Te", 0.6711, 0.4887, 0.1404], ["Mo", 0.0023, 0.3199, 0.0584], ["Te", 0.6698, 0.989, 0.9828], ["Te", 0.6703, 0.9888, 0.1394], ["O", 0.7311, 0.2231, 0.3592], ["O", 0.8561, 0.6928, 0.7285], ["Sc", 0.3154, 0.0543, 0.8061], ["O", 0.1917, 0.3995, 0.5983], ["O", 0.357, 0.5022, 0.4608], ["O", 0.6751, 0.0341, 0.7297], ["O", 0.2029, 0.8646, 0.8202], ["O", 0.4901, 0.1041, 0.8465], ["Sc", 0.8361, 0.7255, 0.5749], ["O", 0.151, 0.6462, 0.3402], ["O", 0.1797, 0.2689, 0.7927], ["Sc", 0.3206, 0.0496, 0.5031], ["Sc", 0.3086, 0.3758, 0.5279], ["O", 0.541, 0.3225, 0.3857], ["O", 0.5638, 0.9319, 0.4863], ["Sc", 0.7875, 0.5831, 0.8087], ["O", 0.6532, 0.451, 0.7552], ["Sc", 0.6341, 0.0709, 0.4185], ["O", 0.5482, 0.7397, 0.5388], ["O", 0.3318, 0.6409, 0.5958], ["O", 0.5219, 0.9957, 0.6024], ["O", 0.759, 0.4133, 0.4327], ["O", 0.0082, 0.2855, 0.2925], ["O", 0.432, 0.7318, 0.3135], ["Sc", 0.4614, 0.6682, 0.7752], ["Sc", 0.248, 0.6036, 0.6779], ["Sc", 0.5819, 0.4631, 0.5898], ["O", 0.4003, 0.9846, 0.7474], ["O", 0.9469, 0.5649, 0.497], ["O", 0.2506, 0.612, 0.7672], ["Sc", 0.3842, 0.1356, 0.3738], ["Ti", 0.7451, 0.7414, 0.7036], ["O", 0.4773, 0.3786, 0.5017], ["O", 0.3278, 0.3731, 0.2598], ["O", 0.6471, 0.2353, 0.7533], ["O", 0.4717, 0.186, 0.556], ["O", 0.7879, 0.2159, 0.65], ["O", 0.7357, 0.5399, 0.5402], ["O", 0.9995, 0.3976, 0.3948], ["O", 0.6568, 0.5791, 0.4184], ["Sc", 0.0425, 0.8198, 0.7768], ["Sc", 0.8193, 0.899, 0.4455], ["Sc", 0.3068, 0.3922, 0.6613], ["Sc", 0.8277, 0.6123, 0.449], ["Sc", 0.9203, 0.1798, 0.5327], ["O", 0.1904, 0.5332, 0.2514], ["O", 0.4929, 0.1527, 0.6668], ["O", 0.3303, 0.2888, 0.3648], ["O", 0.2833, 0.9465, 0.3488], ["O", 0.7251, 0.3023, 0.5318], ["Sc", 0.8915, 0.2043, 0.3672], ["O", 0.1965, 0.1829, 0.6623], ["O", 0.9326, 0.4851, 0.3], ["O", 0.2736, 0.1539, 0.868], ["O", 0.9569, 0.5985, 0.7923], ["Sc", 0.3563, 0.3257, 0.8244], ["O", 0.1176, 0.0061, 0.7663], ["Ti", 0.4083, 0.9639, 0.6644], ["Sc", 0.1184, 0.8037, 0.6055], ["Sc", 0.1651, 0.2587, 0.3147], ["Ti", 0.4887, 0.6678, 0.6141], ["O", 0.1493, 0.5292, 0.4859], ["Sc", 0.0637, 0.0624, 0.5878], ["Ti", 0.191, 0.4344, 0.7911], ["O", 0.4108, 0.5849, 0.6919], ["Sc", 0.9626, 0.5845, 0.7011], ["O", 0.6165, 0.7775, 0.414], ["O", 0.8371, 0.1946, 0.4606], ["O", 0.7982, 0.2118, 0.8226], ["O", 0.9088, 0.3916, 0.7333], ["O", 0.4903, 0.5281, 0.3343], ["Sc", 0.5547, 0.0148, 0.7944], ["O", 0.0052, 0.8818, 0.5979], ["Sc", 0.8511, 0.4772, 0.5724], ["Sc", 0.8936, 0.3837, 0.4653], ["Sc", 0.109, 0.9208, 0.3682], ["O", 0.4182, 0.1915, 0.2838], ["Sc", 0.6157, 0.858, 0.3406], ["O", 0.4332, 0.492, 0.5903], ["O", 0.6273, 0.446, 0.2871], ["O", 0.0396, 0.7389, 0.4083], ["O", 0.8317, 0.5927, 0.3556], ["Sc", 0.5861, 0.2985, 0.4765], ["O", 0.8993, 0.7641, 0.8431], ["O", 0.5983, 0.8322, 0.6397], ["O", 0.2224, 0.4498, 0.3466], ["O", 0.956, 0.0384, 0.5085], ["O", 0.0671, 0.2148, 0.3892], ["Sc", 0.2836, 0.7931, 0.7693], ["O", 0.7551, 0.0278, 0.5691], ["O", 0.7682, 0.0137, 0.3811], ["O", 0.5286, 0.4062, 0.8638], ["O", 0.4602, 0.826, 0.8029], ["O", 0.344, 0.7974, 0.6821], ["Sc", 0.0018, 0.3207, 0.6562], ["O", 0.1416, 0.0742, 0.3056], ["O", 0.1136, 0.7535, 0.7086], ["Sc", 0.682, 0.6121, 0.3322], ["Ti", 0.7847, 0.2132, 0.7323], ["O", 0.8456, 0.9084, 0.6902], ["O", 0.4533, 0.3448, 0.6596], ["Sc", 0.7861, 0.0236, 0.662], ["O", 0.236, 0.1469, 0.5482], ["Ti", 0.1416, 0.5191, 0.5639], ["Ti", 0.5743, 0.3226, 0.7055], ["O", 0.1325, 0.2816, 0.4946], ["O", 0.9718, 0.1513, 0.6158], ["O", 0.2321, 0.0678, 0.4307], ["Sc", 0.0801, 0.1339, 0.7336], ["O", 0.4818, 0.1161, 0.4451], ["O", 0.1659, 0.4002, 0.7091], ["Ti", 0.4493, 0.3634, 0.3022], ["Sc", 0.478, 0.4532, 0.4201], ["O", 0.4289, 0.2458, 0.7728], ["Sc", 0.4656, 0.7307, 0.4617], ["Sc", 0.351, 0.5553, 0.2879], ["O", 0.0723, 0.4161, 0.8399], ["Ti", 0.5943, 0.9129, 0.5619], ["Sc", 0.627, 0.1966, 0.6002], ["Sc", 0.5956, 0.291, 0.8286], ["O", 0.967, 0.3724, 0.5583], ["O", 0.0318, 0.7929, 0.2922], ["Sc", 0.9173, 0.4239, 0.8207], ["O", 0.976, 0.9521, 0.4038], ["O", 0.3598, 0.4974, 0.8171], ["Sc", 0.1619, 0.408, 0.4286], ["Sc", 0.146, 0.7084, 0.4771], ["O", 0.2764, 0.9707, 0.6323], ["Sc", 0.0984, 0.1168, 0.4491], ["O", 0.5222, 0.95, 0.3619], ["Sc", 0.7264, 0.3843, 0.3463], ["O", 0.0662, 0.5156, 0.649], ["O", 0.639, 0.7052, 0.7641], ["O", 0.1486, 0.672, 0.5661], ["Ti", 0.0038, 0.647, 0.3344], ["O", 0.3188, 0.7562, 0.4379], ["O", 0.7671, 0.4288, 0.8543], ["O", 0.8349, 0.7677, 0.492], ["O", 0.6751, 0.6514, 0.6308], ["Sc", 0.3478, 0.1638, 0.6245], ["O", 0.7209, 0.7841, 0.2962], ["O", 0.1946, 0.8748, 0.5192], ["Sc", 0.3356, 0.8131, 0.3555], ["Ti", 0.0761, 0.4596, 0.3071], ["O", 0.6823, 0.3839, 0.6377], ["O", 0.9286, 0.6395, 0.6189], ["O", 0.9272, 0.1734, 0.7235], ["H", 0.0797, 0.8242, 0.2569], ["H", 0.2014, 0.0785, 0.277], ["H", 0.7978, 0.8373, 0.2756], ["H", 0.4621, 0.1696, 0.2556], ["H", 0.8544, 0.1822, 0.8344], ["H", 0.5565, 0.4495, 0.9005], ["H", 0.1842, 0.1204, 0.8712], ["H", 0.8699, 0.8198, 0.8554]]}, "structure_after_r2scan": {"lattice_angstrom": [[12.271, 0.0, 0.0], [-6.135, 10.627, 0.0], [0.0, 0.0, 22.981]], "sites_fractional": [["Mo", 0.2151, 0.6422, 0.0665], ["Te", 0.8815, 0.3059, 0.9881], ["Te", 0.8849, 0.3075, 0.1468], ["Mo", 0.3868, 0.9731, 0.0681], ["Te", 0.0491, 0.6399, 0.9875], ["Te", 0.0506, 0.6376, 0.1473], ["Mo", 0.2138, 0.1403, 0.0681], ["Te", 0.881, 0.8063, 0.9914], ["Te", 0.8828, 0.8064, 0.1485], ["Mo", 0.3885, 0.4727, 0.0663], ["Te", 0.0475, 0.1362, 0.9885], ["Te", 0.0504, 0.1421, 0.1478], ["Mo", 0.5442, 0.8013, 0.0689], ["Te", 0.2169, 0.4717, 0.9895], ["Te", 0.2173, 0.47, 0.1404], ["Mo", 0.5486, 0.3021, 0.0675], ["Te", 0.2147, 0.9703, 0.9917], ["Te", 0.2154, 0.9713, 0.1449], ["Mo", 0.7143, 0.644, 0.0703], ["Te", 0.3815, 0.3028, 0.99], ["Te", 0.3852, 0.3053, 0.1447], ["Mo", 0.8862, 0.9737, 0.0697], ["Te", 0.5515, 0.6415, 0.9888], ["Te", 0.5444, 0.6364, 0.1486], ["Mo", 0.7163, 0.1438, 0.0685], ["Te", 0.3835, 0.8069, 0.9886], ["Te", 0.3792, 0.8037, 0.1471], ["Mo", 0.8885, 0.474, 0.0674], ["Te", 0.5509, 0.1392, 0.9887], ["Te", 0.5499, 0.1399, 0.1475], ["Mo", 0.0447, 0.8001, 0.0686], ["Te", 0.7176, 0.4772, 0.993], ["Te", 0.7184, 0.4724, 0.145], ["Mo", 0.0448, 0.3005, 0.0662], ["Te", 0.7156, 0.9725, 0.9927], ["Te", 0.7143, 0.9728, 0.1457], ["O", 0.7175, 0.2248, 0.357], ["O", 0.8469, 0.6962, 0.7268], ["Sc", 0.3056, 0.0595, 0.8062], ["O", 0.1805, 0.4031, 0.5967], ["O", 0.3441, 0.5056, 0.4586], ["O", 0.6654, 0.0381, 0.7269], ["O", 0.1928, 0.8699, 0.8182], ["O", 0.4804, 0.1097, 0.8449], ["Sc", 0.8247, 0.729, 0.5725], ["O", 0.1374, 0.6471, 0.3389], ["O", 0.1782, 0.2781, 0.7894], ["Sc", 0.3101, 0.0545, 0.502], ["Sc", 0.2976, 0.3803, 0.526], ["O", 0.529, 0.3259, 0.3854], ["O", 0.5509, 0.9329, 0.4838], ["Sc", 0.779, 0.5854, 0.8082], ["O", 0.6466, 0.4537, 0.7542], ["Sc", 0.6213, 0.0739, 0.4169], ["O", 0.5367, 0.7429, 0.5364], ["O", 0.3204, 0.6436, 0.5933], ["O", 0.5096, 0.0004, 0.6001], ["O", 0.7497, 0.4176, 0.43], ["O", 0.9949, 0.286, 0.2912], ["O", 0.4194, 0.7326, 0.3127], ["Sc", 0.4519, 0.675, 0.772], ["Sc", 0.2377, 0.6095, 0.6755], ["Sc", 0.5703, 0.4653, 0.5881], ["O", 0.3878, 0.9896, 0.7456], ["O", 0.9353, 0.57, 0.4955], ["O", 0.243, 0.6174, 0.7648], ["Sc", 0.3733, 0.1393, 0.3729], ["Ti", 0.7358, 0.7438, 0.7011], ["O", 0.4649, 0.3822, 0.4998], ["O", 0.311, 0.3742, 0.257], ["O", 0.6372, 0.2368, 0.7515], ["O", 0.4622, 0.1936, 0.5552], ["O", 0.7782, 0.22, 0.6482], ["O", 0.7242, 0.5424, 0.5381], ["O", 0.9867, 0.3987, 0.393], ["O", 0.6427, 0.5795, 0.4161], ["Sc", 0.0323, 0.825, 0.775], ["Sc", 0.8067, 0.9029, 0.4436], ["Sc", 0.296, 0.3968, 0.6599], ["Sc", 0.8142, 0.615, 0.4467], ["Sc", 0.9082, 0.1841, 0.5309], ["O", 0.1727, 0.5355, 0.2493], ["O", 0.4824, 0.1573, 0.6656], ["O", 0.3179, 0.2922, 0.3622], ["O", 0.2727, 0.9504, 0.3485], ["O", 0.7148, 0.3071, 0.5299], ["Sc", 0.8785, 0.2061, 0.3656], ["O", 0.1862, 0.1883, 0.6605], ["O", 0.9158, 0.485, 0.3004], ["O", 0.2701, 0.1662, 0.8666], ["O", 0.9485, 0.6021, 0.7898], ["Sc", 0.3542, 0.3361, 0.8224], ["O", 0.1087, 0.0119, 0.7647], ["Ti", 0.3975, 0.9689, 0.6629], ["Sc", 0.108, 0.8087, 0.6036], ["Sc", 0.1504, 0.2592, 0.312], ["Ti", 0.4784, 0.6714, 0.6114], ["O", 0.133, 0.5297, 0.4836], ["Sc", 0.0517, 0.0665, 0.5861], ["Ti", 0.1851, 0.441, 0.7892], ["O", 0.4006, 0.591, 0.689], ["Sc", 0.9518, 0.5895, 0.6992], ["O", 0.6052, 0.7795, 0.4117], ["O", 0.8256, 0.1991, 0.4588], ["O", 0.7903, 0.2168, 0.8206], ["O", 0.9001, 0.3956, 0.731], ["O", 0.4757, 0.5299, 0.3314], ["Sc", 0.5447, 0.0216, 0.7912], ["O", 0.9942, 0.8856, 0.5948], ["Sc", 0.8412, 0.4813, 0.5708], ["Sc", 0.8844, 0.3892, 0.4639], ["Sc", 0.0977, 0.9239, 0.3667], ["O", 0.404, 0.1923, 0.2831], ["Sc", 0.6041, 0.8609, 0.3385], ["O", 0.4218, 0.495, 0.5889], ["O", 0.6121, 0.4465, 0.2856], ["O", 0.0276, 0.7415, 0.4068], ["O", 0.8193, 0.599, 0.3532], ["Sc", 0.5763, 0.3045, 0.4744], ["O", 0.8909, 0.7661, 0.8411], ["O", 0.5858, 0.8369, 0.6369], ["O", 0.2082, 0.4514, 0.344], ["O", 0.9425, 0.0416, 0.507], ["O", 0.0558, 0.2176, 0.3878], ["Sc", 0.2739, 0.7984, 0.7679], ["O", 0.7415, 0.0339, 0.567], ["O", 0.7552, 0.0163, 0.3806], ["O", 0.5281, 0.4153, 0.8633], ["O", 0.4512, 0.8333, 0.7991], ["O", 0.3332, 0.8023, 0.68], ["Sc", 0.9916, 0.326, 0.6539], ["O", 0.1327, 0.0762, 0.3052], ["O", 0.1033, 0.7586, 0.7064], ["Sc", 0.668, 0.6145, 0.3298], ["Ti", 0.7774, 0.2175, 0.7307], ["O", 0.8332, 0.9098, 0.6855], ["O", 0.4435, 0.3496, 0.6586], ["Sc", 0.774, 0.0273, 0.6594], ["O", 0.2245, 0.1492, 0.5469], ["Ti", 0.1315, 0.5241, 0.5619], ["Ti", 0.5638, 0.3256, 0.7043], ["O", 0.1209, 0.2844, 0.493], ["O", 0.9597, 0.1556, 0.6141], ["O", 0.2218, 0.073, 0.4296], ["Sc", 0.0727, 0.1407, 0.7327], ["O", 0.4717, 0.1203, 0.4443], ["O", 0.1558, 0.406, 0.7072], ["Ti", 0.4344, 0.3661, 0.2995], ["Sc", 0.4644, 0.4547, 0.4174], ["O", 0.4225, 0.2519, 0.7714], ["Sc", 0.4541, 0.7331, 0.4589], ["Sc", 0.3354, 0.5563, 0.2855], ["O", 0.0669, 0.4213, 0.8384], ["Ti", 0.5814, 0.916, 0.5599], ["Sc", 0.6168, 0.2014, 0.5984], ["Sc", 0.5894, 0.2959, 0.8271], ["O", 0.9556, 0.376, 0.5569], ["O", 0.0247, 0.7971, 0.2911], ["Sc", 0.912, 0.429, 0.8186], ["O", 0.9644, 0.9551, 0.4027], ["O", 0.3551, 0.5053, 0.8142], ["Sc", 0.1498, 0.41, 0.4263], ["Sc", 0.1347, 0.7117, 0.4749], ["O", 0.2657, 0.9756, 0.6303], ["Sc", 0.0862, 0.1189, 0.4477], ["O", 0.5101, 0.9522, 0.36], ["Sc", 0.7154, 0.3877, 0.3439], ["O", 0.0556, 0.5205, 0.6467], ["O", 0.6282, 0.7091, 0.76], ["O", 0.1385, 0.6767, 0.564], ["Ti", 0.9913, 0.65, 0.3334], ["O", 0.306, 0.757, 0.4355], ["O", 0.7617, 0.4312, 0.8523], ["O", 0.8223, 0.7704, 0.4895], ["O", 0.6636, 0.655, 0.6283], ["Sc", 0.3367, 0.1679, 0.6231], ["O", 0.709, 0.7875, 0.2948], ["O", 0.1845, 0.8789, 0.5171], ["Sc", 0.3239, 0.8156, 0.353], ["Ti", 0.06, 0.4608, 0.3053], ["O", 0.6718, 0.3876, 0.636], ["O", 0.9177, 0.6444, 0.617], ["O", 0.9175, 0.1767, 0.7219], ["H", 0.076, 0.8317, 0.2567], ["H", 0.1975, 0.0821, 0.2789], ["H", 0.7834, 0.8368, 0.2718], ["H", 0.4555, 0.1737, 0.2579], ["H", 0.8445, 0.1861, 0.8343], ["H", 0.5456, 0.4408, 0.9034], ["H", 0.1822, 0.134, 0.8749], ["H", 0.8787, 0.8179, 0.8685]]}, "definitions": "The barrier for holes is the channel's valence edge less the insulator's, and that for electrons is the insulator's conduction edge less the channel's. By our own rule, the glass's valence edge passes over one filled level for every 20 anions, which in oxides usually puts it 0.2 to 0.7 eV under the highest, and with nitrogen can put it further. Its conduction edge passes over up to as many empty levels that are spread over fewer than ten atoms.", "run_times": ["r²SCAN and HSE06 on the channel in our DFT code, 2 runs (3 to 12 atoms): 17 to 235 s each on 16 vCPUs (AMD EPYC, Intel Xeon).", "melt, quench and vibrations of the glass with PET-MAD, 6 runs (104 atoms): 1,713 to 5,032 s each on 4 vCPUs (AMD EPYC).", "r²SCAN relaxation of the glass in our DFT code, 6 runs (104 atoms): 136 to 363 s each on 16 vCPUs (AMD EPYC).", "levels of the glass in our DFT code, once with HSE06 and twice with dielectric-dependent PBE0, 6 runs (104 atoms): 237 to 515 s each on 16 vCPUs (AMD EPYC, Intel Xeon).", "melt and quench of the film with PET-MAD, 16 runs (155 atoms): 1,728 to 3,609 s each on 4 vCPUs (AMD EPYC).", "relaxation of the sheet on the film with PET-MAD and D3, 16 runs (191 atoms): 370 to 751 s each on 4 vCPUs (AMD EPYC, Intel Xeon).", "r²SCAN+rVV10 relaxation of the stack in our DFT code, 16 runs (191 atoms): 115 to 387 s each on 16 vCPUs (AMD EPYC, Intel Xeon)."]}